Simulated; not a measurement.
{"formula": "C4H5N3", "space_group": "Cmc2_1", "property": "relaxed structure and formation energy", "method": {"name": "r²SCAN+rVV10", "program": "dft", "known_error": "On molecular and organic crystals with hydrogen in our tests, none with a Hubbard U, it put 14 formation energies 0.1 eV per atom below their measured enthalpies, and made volumes 5% too small, on average. Its competing phases and elements may have used any of our builds. Put on one zero, their energies agreed within 0.13 meV per atom in nine of ten, but about one magnetic run in fifty ended in another state."}, "notes": ["The hull is built from a list of measured and predicted phases of these elements, in the same method. Most of those were relaxed by a learned potential and then loosely by DFT, which in a few left the potential's cell as it was.", "The formation energy leaves out zero-point energy, which matters with so much hydrogen, and in our tests those of compounds rich in N–H bonds lay 0.06 to 0.19 eV per atom below their measured enthalpies.", "The cohesive energy is relative to free atoms, and not to free molecules.", "An organic compound can lie far above the hull and still keep, since its bonds change only over high barriers.", "A label such as C1 counts that element's sites, in the structure's order.", "The formation energy is relative to graphite, H₂ molecules and N₂ molecules.", "In a crystal of molecules, the gap in r²SCAN+rVV10 was typically 35 to 45% narrower than by G₀W₀ in our tests."], "values": {"formation_energy_eV_per_atom": 0.075, "energy_above_hull_meV_per_atom": 293, "cohesive_energy_eV_per_atom": 4.67, "band_gap_eV": 4.78, "gap_is_direct": false, "least_direct_gap_eV": 4.82, "density_g_per_cm3": 1.42, "volume_Å3_per_atom": 9.27, "magnetic_order": "none", "dimensions_of_bonding": 0, "is_polar": true, "nearest_neighbours_Å": {"H–N": 1.02, "C–H": 1.09, "C–N": 1.16}, "neighbours": {"C1": "2 H at 1.09 Å (107° apart), 1 N at 1.45 Å and 1 C at 1.47 Å (N–C–C 114°)", "C2": "1 N at 1.16 Å and 1 C at 1.47 Å (N–C–C 176°)", "H1": "1 N at 1.02 Å, facing 2 N at 2.30 Å (N–H···N 132°)", "H2 and H3": "1 C at 1.09 Å", "N1": "1 H at 1.02 Å and 2 C at 1.45 Å (C–N–C 116°)", "N2": "1 C at 1.16 Å"}, "lowest_mixture_of_other_formulas": [{"formula": "C3H6N6", "space_group": "P2_1/c", "share_of_atoms": 0.417, "formation_energy_eV_per_atom": -0.23}, {"formula": "NH3", "space_group": "P2_13", "share_of_atoms": 0.333, "formation_energy_eV_per_atom": -0.365, "structure_is_from": "the Materials Project"}, {"formula": "C", "share_of_atoms": 0.25}], "energy_above_that_mixture_meV_per_atom": 293}, "structure": {"cell": {"a": 11.496, "b": 5.137, "c": 7.532}, "sites": [["C", "8b", 0.1073, 0.0787, 0], ["C", "8b", 0.1313, 0.2865, 0.1289], ["H", "4a", 0, 0.2875, 0.8375], ["H", "8b", 0.1064, 0.1077, 0.57], ["H", "8b", 0.1805, 0.075, 0.9073], ["N", "4a", 0, 0.1132, 0.9013], ["N", "8b", 0.1471, 0.4588, 0.2245]], "relaxed_in": "r²SCAN+rVV10", "before_relaxation": {"source": "a measured one from the Crystallography Open Database", "space_group": "P2_1", "cell": {"a": 5.345, "b": 7.821, "c": 6.493, "beta": 114.3}, "sites": [["C", "2a", 0.0085, 0, 0.2074], ["C", "2a", 0.1646, 0.6272, 0.742], ["C", "2a", 0.2004, 0.4993, 0.2075], ["C", "2a", 0.4228, 0.6265, 0.258], ["H", "2a", 0.057, 0.5601, 0.206], ["H", "2a", 0.094, 0.9301, 0.355], ["H", "2a", 0.143, 0.0611, 0.193], ["H", "2a", 0.268, 0.3561, 0.004], ["H", "2a", 0.293, 0.4111, 0.371], ["N", "2a", 0.1275, 0.4051, 0.9999], ["N", "2a", 0.3072, 0.7197, 0.7074], ["N", "2a", 0.3996, 0.2193, 0.7054]]}}, "measured": ["The calculation began from the structure of COD 2015716 (Kaida et al., Acta Crystallographica C, 1990, doi:10.1107/S0108270190005248)."], "notes_on_the_results": {"notes": ["DFT reaches this structure both by itself and after a learned potential has taken the relaxation's first steps. No distortion of lower symmetry was looked for, except any that an order of spins or orbitals brings, so the crystal may be unstable against one.", "Its volume ends 10% smaller than in the measured structure from which it began. The calculation leaves out thermal and zero-point expansion.", "The crystal's relaxation began in space group P2_1 with 24 atoms in the primitive cell, and ended within 0.03 Å of the higher symmetry of space group Cmc2_1.", "The strongest bonds, judged by their lengths, form separate C₄H₅N₃ groups, and the shortest contact between those is H–N at 2.30 Å. Between atoms other than H it is N–N at 3.08 Å.", "Another structure of this formula, a measured one (COD 2207775) in space group C2/c, made of separate C₄H₅N₃ molecules whose atoms are bonded differently, lies 114 meV per atom below the crystal. That structure has a formation energy of −0.039 eV per atom and 8.8 Å³ per atom, and is listed with 24 atoms in its primitive cell. On its own mesh of k-points, that structure's gap is 2.9 eV in r²SCAN+rVV10.", "No moments survive from a start with parallel spins.", "The band gap is indirect, from a point near k = (0.01, 0.22, 0) to the zone-boundary point k = (1, 0, 0). The least direct gap lies at a point near k = (1, 0.17, 0). Here k is in the reciprocal axes of the conventional cell."]}, "run_times": {"relaxation_and_ground_state": ["The learned potential PET-MAD, first guess at the structure, which DFT may not use (24 atoms): 15 s on 4 vCPUs (AMD EPYC).", "r²SCAN+rVV10 single point, 2 runs (24 atoms, 40 k-points, spin-polarised): 8 to 11 s each on 16 vCPUs (Intel Xeon).", "r²SCAN+rVV10 relaxation, 2 runs (24 atoms): 7 s (24 k-points, 8 steps) and 8 s (40 k-points, 11 steps) on 16 vCPUs (AMD EPYC).", "r²SCAN+rVV10 relaxation (24 atoms, 32 k-points, 5 steps): 14 s on 4 vCPUs (AMD EPYC 9R45).", "r²SCAN+rVV10 relaxation (24 atoms, 180 k-points, 2 steps): 3 s on one H100 GPU.", "r²SCAN+rVV10 single point with band energies (24 atoms, 48 k-points, bands at 124 k-points): 13 s on 16 vCPUs (Intel Xeon).", "r²SCAN+rVV10 single point with band energies (24 atoms, 48 k-points, bands at 18 k-points): 16 s on 4 vCPUs (Intel Xeon 6975P-C).", "Together these used 16 vCPU-minutes and 3 s of an H100."]}}